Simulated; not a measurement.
{"material": "amorphous SiO₂/largely crystalline HfO₂ with an oxide layer of 75% Gd and 25% Ra", "family": "dipole layers between amorphous silica and largely crystalline hafnia", "design": {"dopant": "Gd", "codopant": "Ra", "share": 25}, "added_cations_1e14_per_cm2": {"Gd": 5.44, "Ra": 1.81}, "method": "Learned potentials made this structure. NEP89 quenched the two films, and PET-MAD relaxed them, and then, with every mass set to 25 u, melted the middle of the stack at 5000 K, held it at 3200 K for 4.5 ps, cooled it to 1400 K in 9 ps and then to 100 K, and relaxed it. r²SCAN in VASP at 420 eV (PAW, Γ point, dipole correction) then relaxed it for up to 12 steps, towards 0.12 eV/Å. Atoms tagged 0 stayed where the potentials put them, and those tagged 2 moved as one body. A threshold shift is the vacuum step of a blank, which is the same stack with a layer of HfO₂, less this stack's. The learned potential is poor for open 4f shells, so it melted Y in place of Gd, and only the DFT relaxation tells the two apart. There Gd is trivalent, with its 4f electrons held in the core, so their levels are left out of the gap. Our DFT code has no PAW file of Eu, Gd or Yb with 4f in the core, so VASP calculated these cells. The undoped ones are our DFT code's.", "check_against_measurements": "This method missed its check: for six elements, differences between mean shifts were 0.32 V off, where 0.25 was allowed and predicting no change gives 0.44. That supports a large change's direction, and not its size. The other quantities are unchecked. Measured with Gd alone, in other stacks: about −0.35 V from a cap of unknown dose, though +0.11 V without the gate's silicon overlayer (Caraveo-Frescas et al., Applied Physics Letters, 2012). No measured shift was compared for Ra.", "limits": "There is no silicon channel, gate metal or fixed charge, and the layer was put at the interface by hand. The potentials have no explicit long-range electrostatics. PET-MAD's energies favour large dipoles more than r²SCAN's do, so it probably exaggerates differences between layers. The slab's free faces can set its gap. The melt's height is fixed by an assumed volume for each oxide, which the added thickness mostly repeats.", "note": "This is one small glass. Its step scatters from glass to glass by 0.6 to 1.2 V, depending on the layer, so only the mean of many is a prediction. A state's shares are of its weight inside VASP's PAW spheres, and another division would give other shares.", "zero_of_the_shifts": "The blank only adds HfO₂ to HfO₂, which should shift nothing, yet its vacuum step lies 0.26 ± 0.05 V from that of the stack with no layer, for an unknown cause. So the zero of these shifts is unsure by about that much, and those from the blank were mostly more negative than the measured ones.", "threshold_shift_of_all_cells_V": {"mean": -0.665, "standard_error": 0.073, "cells": 128, "mean_from_the_stack_with_no_layer": -0.4}, "r2SCAN": {"vacuum_step_hafnia_less_silica_eV": -0.787, "slab_gap_eV": 3.396, "highest_filled_state_shares": {"Si": 0.0, "O": 0.91, "Hf": 0.08, "Gd": 0.0, "Ra": 0.0}, "lowest_empty_state_shares": {"Si": 0.02, "O": 0.24, "Hf": 0.05, "Gd": 0.58, "Ra": 0.11}, "threshold_shift_V": -1.079, "largest_force_left_eV_per_angstrom": 0.069, "dopants": {"Gd": {"effective_coordination_number": 5.2, "oxygen_bond_angstrom": 2.275, "share_of_its_oxygens_on_Si": 0.39, "share_of_its_oxygens_on_Hf": 0.61}, "Ra": {"effective_coordination_number": 4.57, "oxygen_bond_angstrom": 2.679, "share_of_its_oxygens_on_Si": 0.3, "share_of_its_oxygens_on_Hf": 0.7}}, "Si_O_Si_bridges": 44, "oxygens_on_one_Si": 8, "O_O_bonds": 0}, "structure_from_the_learned_potentials": {"cell_angstrom": [10.5, 10.5, 29.0], "elements": "Si O O O O Si O Si O O O O O O O O Si O O O O Si Si O Si Si Si Si O O O O O O O O O Si O O O Si Si O O O Si O Si Si Si Si O O Si O O O O O O O Si Si O O Si Si O Si O O O O O O O Hf O O O O O O Hf Hf Hf Hf Hf Hf Hf O O Hf Hf Hf Hf Hf Hf Hf Hf Hf Hf O O O O O Hf O O O Hf O O Hf O O O O O O O O O O O O O Hf O O Hf O O O O O Hf O O O O O O Gd Gd Ra Gd O O O Gd Gd O Gd O O O O O O Ra", "tags": "0000011001100101111111111000100010000001101111100111010010010100111111102211121211121211122221211111122122122111212211122212221222112222111221121111111111111111111", "positions_angstrom": [[9.438, 1.567, 7.143], [3.667, 6.087, 7.302], [10.252, 8.343, 5.522], [7.912, 2.169, 7.296], [0.241, 3.894, 8.424], [2.25, 8.177, 12.814], [1.242, 1.891, 16.071], [0.986, 3.529, 7.051], [6.335, 0.138, 7.057], [7.917, 3.966, 12.795], [4.796, 0.296, 11.195], [3.45, 8.221, 8.826], [4.907, 9.695, 5.165], [1.374, 2.112, 10.631], [9.073, 8.654, 8.022], [1.923, 4.182, 12.176], [2.44, 5.386, 11.205], [7.304, 0.802, 11.335], [1.393, 5.624, 9.984], [4.504, 0.902, 13.901], [3.633, 9.089, 12.929], [6.3, 6.693, 10.512], [7.653, 0.021, 12.742], [2.553, 6.784, 12.04], [10.419, 5.104, 9.461], [6.342, 1.71, 7.412], [2.511, 9.424, 8.235], [1.383, 8.343, 5.726], [1.766, 7.853, 14.309], [2.467, 2.821, 7.173], [5.47, 8.047, 7.106], [5.261, 2.635, 6.596], [10.078, 5.493, 13.266], [9.355, 0.16, 6.362], [1.267, 4.969, 6.376], [10.402, 2.577, 6.287], [9.43, 6.233, 8.762], [3.481, 10.419, 5.577], [10.253, 1.352, 8.537], [1.792, 10.336, 9.349], [5.368, 6.517, 9.218], [2.72, 5.62, 6.056], [5.287, 4.325, 11.511], [9.595, 4.587, 10.749], [5.984, 1.65, 9.043], [5.708, 7.325, 11.839], [1.278, 2.696, 12.148], [7.583, 8.795, 5.777], [6.082, 9.27, 6.242], [5.924, 1.365, 10.631], [4.756, 10.286, 12.748], [8.976, 7.673, 9.281], [2.229, 6.995, 5.292], [10.137, 0.254, 10.846], [9.071, 9.065, 6.433], [2.196, 9.582, 5.007], [1.08, 9.095, 12.194], [1.453, 8.596, 7.332], [3.56, 4.339, 5.389], [7.544, 7.583, 9.983], [3.37, 10.364, 7.218], [9.981, 8.148, 10.454], [4.518, 7.212, 8.115], [3.714, 2.834, 6.076], [10.206, 2.929, 12.616], [6.551, 5.107, 10.848], [10.128, 9.31, 11.544], [9.375, 4.388, 12.352], [1.736, 1.789, 13.387], [0.658, 0.914, 9.787], [5.5, 2.739, 11.359], [3.457, 1.497, 5.146], [0.234, 9.885, 21.966], [3.739, 2.111, 22.175], [1.805, 5.934, 19.787], [0.157, 3.438, 18.305], [3.578, 1.241, 17.127], [7.238, 0.639, 23.555], [5.389, 3.515, 20.076], [7.233, 9.885, 21.968], [3.294, 3.676, 18.079], [5.699, 6.073, 20.259], [2.024, 3.446, 20.355], [5.485, 7.046, 23.986], [7.346, 4.944, 19.831], [3.737, 0.638, 23.554], [8.966, 2.118, 18.724], [7.194, 10.148, 19.782], [2.1, 7.461, 18.586], [1.986, 8.476, 22.451], [8.986, 3.23, 22.471], [8.984, 4.604, 23.94], [1.987, 1.789, 23.99], [8.181, 4.96, 16.676], [5.486, 8.476, 22.451], [0.134, 9.962, 19.805], [1.788, 2.063, 18.045], [3.789, 5.227, 16.479], [5.593, 7.413, 18.809], [3.684, 4.668, 19.871], [3.721, 10.077, 19.922], [7.235, 5.896, 23.565], [3.735, 5.896, 23.565], [4.627, 6.777, 15.507], [8.985, 7.045, 23.986], [5.484, 9.85, 23.918], [9.705, 6.125, 16.331], [1.984, 4.604, 23.94], [5.487, 3.228, 22.472], [5.502, 8.759, 20.378], [10.453, 0.814, 18.165], [2.108, 0.702, 19.533], [0.235, 5.895, 23.564], [2.109, 6.625, 16.762], [3.734, 4.636, 21.986], [0.237, 0.639, 23.554], [6.857, 8.896, 18.205], [5.314, 0.722, 19.684], [4.011, 6.124, 18.371], [0.235, 4.637, 21.984], [5.485, 4.604, 23.939], [7.236, 4.638, 21.985], [1.982, 8.732, 20.35], [0.236, 2.114, 22.175], [8.989, 9.848, 23.919], [1.984, 7.045, 23.984], [0.546, 8.66, 18.206], [3.736, 7.359, 22.169], [0.235, 7.359, 22.167], [8.986, 8.475, 22.451], [8.935, 0.792, 20.195], [8.951, 3.433, 20.37], [1.988, 3.228, 22.471], [8.987, 1.788, 23.993], [7.235, 7.359, 22.168], [7.238, 2.114, 22.176], [6.271, 9.703, 13.154], [6.98, 6.147, 17.945], [0.196, 4.684, 19.903], [5.489, 1.788, 23.993], [1.987, 9.851, 23.919], [8.656, 3.166, 15.726], [8.966, 8.831, 20.219], [3.731, 9.884, 21.966], [7.125, 5.323, 15.101], [5.436, 2.3, 18.097], [5.886, 6.503, 13.8], [8.921, 8.577, 16.77], [6.755, 3.176, 14.327], [5.055, 3.503, 15.985], [2.47, 4.426, 15.227], [7.376, 1.021, 18.125], [0.892, 5.933, 14.94], [10.077, 1.954, 14.662], [5.196, 4.547, 13.129], [3.201, 2.324, 15.07], [8.076, 1.041, 13.937], [9.128, 5.846, 19.54], [7.502, 3.644, 18.214], [3.796, 8.684, 18.386], [3.914, 4.861, 10.792], [8.88, 9.42, 12.605], [3.482, 9.261, 15.825]]}, "structure_after_r2SCAN": {"cell_angstrom": [10.5, 10.5, 29.0], "elements": "Si O O O O Si O Si O O O O O O O O Si O O O O Si Si O Si Si Si Si O O O O O O O O O Si O O O Si Si O O O Si O Si Si Si Si O O Si O O O O O O O Si Si O O Si Si O Si O O O O O O O Hf O O O O O O Hf Hf Hf Hf Hf Hf Hf O O Hf Hf Hf Hf Hf Hf Hf Hf Hf Hf O O O O O Hf O O O Hf O O Hf O O O O O O O O O O O O O Hf O O Hf O O O O O Hf O O O O O O Gd Gd Ra Gd O O O Gd Gd O Gd O O O O O O Ra", "tags": "0000011001100101111111111000100010000001101111100111010010010100111111102211121211121211122221211111122122122111212211122212221222112222111221121111111111111111111", "positions_angstrom": [[9.438, 1.567, 7.143], [3.667, 6.087, 7.302], [10.252, 8.343, 5.522], [7.912, 2.169, 7.296], [0.241, 3.894, 8.424], [2.275, 8.132, 12.778], [1.182, 1.676, 16.07], [0.986, 3.529, 7.051], [6.335, 0.138, 7.057], [7.855, 3.86, 12.741], [4.799, 0.232, 11.17], [3.45, 8.221, 8.826], [4.907, 9.695, 5.165], [1.362, 2.158, 10.602], [9.073, 8.654, 8.022], [1.901, 4.213, 12.172], [2.445, 5.37, 11.159], [7.305, 0.746, 11.29], [1.372, 5.615, 9.965], [4.567, 0.867, 13.86], [3.654, 9.037, 12.942], [6.304, 6.66, 10.504], [7.652, -0.051, 12.689], [2.603, 6.781, 11.951], [10.396, 5.093, 9.46], [6.342, 1.71, 7.412], [2.511, 9.424, 8.235], [1.383, 8.343, 5.726], [1.771, 7.749, 14.249], [2.467, 2.821, 7.173], [5.47, 8.047, 7.106], [5.261, 2.635, 6.596], [9.93, 5.532, 13.196], [9.355, 0.16, 6.362], [1.267, 4.969, 6.376], [10.402, 2.577, 6.287], [9.43, 6.233, 8.762], [3.481, 10.419, 5.577], [10.253, 1.352, 8.537], [1.802, 10.354, 9.337], [5.382, 6.513, 9.201], [2.72, 5.62, 6.056], [5.264, 4.276, 11.467], [9.554, 4.541, 10.714], [5.977, 1.636, 9.031], [5.691, 7.271, 11.826], [1.268, 2.719, 12.131], [7.583, 8.795, 5.777], [6.082, 9.27, 6.242], [5.914, 1.317, 10.613], [4.777, 10.224, 12.73], [8.979, 7.669, 9.281], [2.229, 6.995, 5.292], [10.171, 0.258, 10.857], [9.071, 9.065, 6.433], [2.196, 9.582, 5.007], [1.117, 9.076, 12.169], [1.453, 8.596, 7.332], [3.56, 4.339, 5.389], [7.554, 7.56, 9.996], [3.37, 10.364, 7.218], [10.015, 8.153, 10.416], [4.518, 7.212, 8.115], [3.714, 2.834, 6.076], [10.203, 2.955, 12.617], [6.53, 5.062, 10.806], [10.167, 9.296, 11.52], [9.296, 4.361, 12.317], [1.732, 1.77, 13.329], [0.669, 0.932, 9.785], [5.481, 2.687, 11.34], [3.457, 1.497, 5.146], [0.134, 9.671, 21.929], [3.638, 1.897, 22.138], [1.69, 5.705, 19.732], [0.065, 3.221, 18.293], [3.503, 1.059, 17.151], [7.137, 0.425, 23.518], [5.277, 3.329, 20.046], [7.132, 9.67, 21.931], [3.151, 3.494, 18.053], [5.644, 5.888, 20.256], [1.915, 3.224, 20.332], [5.384, 6.831, 23.949], [7.245, 4.734, 19.804], [3.636, 0.423, 23.517], [8.885, 1.899, 18.723], [7.095, 9.932, 19.763], [2.014, 7.271, 18.581], [1.885, 8.262, 22.414], [8.885, 3.015, 22.434], [8.883, 4.389, 23.903], [1.886, 1.575, 23.953], [8.12, 4.793, 16.685], [5.385, 8.261, 22.414], [0.052, 9.752, 19.785], [1.707, 1.844, 18.04], [3.69, 5.084, 16.487], [5.506, 7.197, 18.796], [3.542, 4.447, 19.841], [3.641, 9.853, 19.899], [7.134, 5.681, 23.528], [3.634, 5.682, 23.528], [4.596, 6.616, 15.569], [8.884, 6.83, 23.949], [5.383, 9.636, 23.881], [9.632, 5.958, 16.336], [1.883, 4.389, 23.902], [5.386, 3.013, 22.434], [5.4, 8.545, 20.364], [10.378, 0.61, 18.168], [2.033, 0.478, 19.516], [0.134, 5.681, 23.527], [2.06, 6.494, 16.743], [3.633, 4.421, 21.949], [0.136, 0.425, 23.517], [6.732, 8.692, 18.208], [5.23, 0.5, 19.68], [3.921, 5.906, 18.39], [0.134, 4.423, 21.947], [5.384, 4.39, 23.902], [7.135, 4.423, 21.948], [1.901, 8.513, 20.339], [0.135, 1.9, 22.138], [8.888, 9.634, 23.882], [1.884, 6.831, 23.947], [0.494, 8.474, 18.207], [3.635, 7.145, 22.132], [0.134, 7.144, 22.13], [8.885, 8.26, 22.414], [8.848, 0.574, 20.185], [8.859, 3.217, 20.354], [1.887, 3.014, 22.434], [8.886, 1.573, 23.956], [7.134, 7.144, 22.131], [7.137, 1.899, 22.139], [6.288, 9.617, 13.102], [6.876, 5.925, 17.933], [0.089, 4.467, 19.878], [5.388, 1.574, 23.956], [1.886, 9.636, 23.882], [8.596, 3.027, 15.715], [8.879, 8.621, 20.157], [3.63, 9.67, 21.929], [7.085, 5.163, 15.099], [5.37, 2.103, 18.098], [5.854, 6.408, 13.828], [8.839, 8.422, 16.855], [6.673, 3.031, 14.291], [4.96, 3.406, 15.976], [2.374, 4.297, 15.217], [7.307, 0.797, 18.126], [0.814, 5.85, 14.909], [10.043, 1.861, 14.63], [5.13, 4.492, 13.083], [3.158, 2.193, 15.084], [8.053, 0.964, 13.886], [9.028, 5.608, 19.503], [7.444, 3.433, 18.195], [3.711, 8.466, 18.384], [3.896, 4.796, 10.718], [8.895, 9.372, 12.548], [3.442, 9.092, 15.846]]}, "run_times": ["melt and quench of 2 cells with the learned potential PET-MAD, 64 runs (163 atoms): 2,218 to 5,334 s each on 4 vCPUs (AMD EPYC, Intel Xeon).", "r²SCAN relaxation in VASP, 128 runs (163 atoms): 1,166 to 4,806 s each on 16 vCPUs (AMD EPYC, Intel Xeon).", "HSE06 single point in VASP, 4 runs (163 atoms): 1,309 to 2,585 s each on 16 vCPUs (AMD EPYC, Intel Xeon)."]}